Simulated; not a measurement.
{"formula": "Ti5Si3", "space_group": "P6_3/mcm", "property": "the formation energy and the cohesive energy", "method": {"name": "the RPA on formation and cohesion, starting from the crystal as relaxed in r²SCAN", "program": "VASP 6.6.1", "as_run": ["VASP calculated the energy by the RPA, with exact exchange, on r²SCAN's orbitals, for the structure that r²SCAN relaxed, and moved no atom."], "by_quantity": ["formation energy: RPA; from hcp Ti", "cohesive energy: RPA"], "in_general": "Exact exchange plus correlation in the random-phase approximation (RPA), on r²SCAN's orbitals, for the relaxed crystal, its elements and most free atoms, without vibrations. It takes metals and magnets. In our tests it missed 41 measured formation enthalpies by 0.05 eV per atom on average, and r²SCAN by 0.07. Twelve light insulators' cohesive energies were 0.1 to 0.4 eV per atom below the measurements in Goldzak et al. (2022). VASP gives the exchange and correlation energies. In a second check, our DFT code repeats them for the crystal and most elements, but no free atom. Our own scripts combine and extrapolate runs with several cutoffs, k-meshes, boxes and frozen cores.", "caveats": ["The error is judged from the changes with the k-mesh and from tests against a second program. The cohesive energy's error also has an allowance for the free atoms, which is largest, and partly a guess, for an open d shell. Both errors leave out the RPA's own error.", "The RPA's orbitals, r²SCAN's and not PBEsol's, were chosen here partly because they matched measured energies and volumes slightly better, in tests that may have included this crystal."]}, "notes": ["VASP calculated the energy by the RPA, with exact exchange, on r²SCAN's orbitals, for the structure that r²SCAN relaxed, and moved no atom.", "The error is judged from the changes with the k-mesh and from tests against a second program. The cohesive energy's error also has an allowance for the free atoms, which is largest, and partly a guess, for an open d shell. Both errors leave out the RPA's own error. Between two forms of one formula the elements cancel, which usually leaves an error of 0.01 to 0.025 eV per atom. The calculations went as far as 24 k-points for Ti₅Si₃."], "structure": {"cell": {"a": 7.445, "c": 5.112}, "sites": [["Ti", "4d", "1/3", "2/3", 0], ["Ti", "6g", 0.2506, 0, 0.25], ["Si", "6g", 0.6081, 0, 0.25]], "relaxed_in": "r²SCAN", "starting_structure": "a measured one from the Crystallography Open Database"}, "values": {"formation_energy_by_the_RPA_in_eV_per_atom": "-0.73 (from hcp Ti)", "cohesive_energy_by_the_RPA_in_eV_per_atom": 5.28}, "notes_on_the_results": {"notes": ["Formation energy by the RPA: −0.73 ± 0.04 eV per atom, from hcp Ti (space group P6_3/mmc) and Si (space group Fd-3m), whose energies were found beforehand. Solid Ti and Si are as r²SCAN+rVV10 relaxed them.", "r²SCAN itself gives a formation energy of −0.802 eV per atom, from ω-Ti (space group P6/mmm, lower in r²SCAN than its usual form). From the RPA's forms of the elements it would give about −0.81.", "Cohesive energy by the RPA: 5.28 ± 0.38 eV per atom, from free atoms, without zero-point motion. For comparison, it gives 4.6 ± 0.6 for hcp Ti and 4.46 for Si, in eV per atom.", "r²SCAN itself gives a cohesive energy of 5.48 eV per atom. On the same structure as the RPA, exact exchange alone gives 0.3 eV per atom."], "on_the_method": {"uncertainty_of_the_calculation": {"formation energy": "0.04 eV per atom", "cohesive energy": "0.38 eV per atom"}}}, "run_times": {"this_calculation": ["Choice of k-meshes: 1 s on 4 vCPUs (AMD EPYC).", "VASP, r²SCAN ground state (16 atoms, 12×12×12 k-mesh): 14 min on 16 vCPUs (AMD EPYC).", "VASP, RPA@r²SCAN total energy with its ground state (16 atoms, 2×2×2 k-mesh, 460 eV cutoff, all bands, 307 eV response cutoff): 2.9 h on 32 vCPUs (AMD EPYC).", "VASP, EXX@r²SCAN energy with its ground state, 2 runs (16 atoms, 12 k-points): 3.0 to 3.2 min each on 16 vCPUs (Intel Xeon).", "VASP, RPA@r²SCAN total energy at reduced cutoffs with its ground state, 3 runs (16 atoms, 380 eV cutoff, bands to 220 eV, 150 eV response cutoff): from 13 min (2×2×2 k-mesh) to 71 min (24 k-points) on 32 vCPUs (AMD EPYC), summing to 1.8 h.", "Together these used 156 vCPU-hours."]}}